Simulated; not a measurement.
{"formula": "LiInSi2O6", "space_group": "C2/c", "property": "large polarons", "method": {"name": "r²SCAN, by Fröhlich's model and Feynman's solution of it, from the band masses, the Born charges and the vibrations at Γ", "program": "dft", "known_error": "In our tests on six simple semiconductors and halides, the electrons' coupling lay within 20% of the value that follows from measurements in five (listed by Devreese, arXiv:cond-mat/0004497) and was half of it in CuCl (whose measured phonon we took from memory), and holes, edges of d or f bands and compounds of Pb, Bi or Po weren't tested."}, "notes": ["Spin–orbit coupling is left out. Where an edge is made of the levels of In, other than s levels, it can change that carrier's mass severalfold, and the other values change with the mass.", "Masses are in electron masses, at the polar phonons' energy from each band edge, and α is the Fröhlich coupling. The model leaves out short-range forces, which can trap a carrier whatever its α.", "Here k is in the reciprocal vectors of the cell that is given.", "The remaining notes are on the crystal's structure and ground state.", "The gap in r²SCAN is typically 20 to 30% too narrow, by our tests."], "caution": "Some of these results are doubtful; see the notes after them.", "values": {"electron_frohlich_coupling": 1.98, "electron_polaron_binding_meV": 154, "electron_polaron_mass_m_e": 0.71, "hole_frohlich_coupling": 6.34, "hole_polaron_binding_meV": null, "hole_polaron_mass_m_e": null, "mean_longitudinal_polar_phonon_meV": 75}, "structure": {"cell": {"a": 9.813, "b": 9.103, "c": 5.392, "beta": 110.57}, "sites": [["Li", "4e", 0, 0.242, 0.25], ["In", "4e", 0, 0.8918, 0.25], ["Si", "8f", 0.1979, 0.4151, 0.7192], ["O", "8f", 0.1229, 0.083, 0.1641], ["O", "8f", 0.1267, 0.2569, 0.6304], ["O", "8f", 0.1466, 0.4805, 0.9554]], "relaxed_in": "r²SCAN", "starting_structure": "a measured one from the Crystallography Open Database"}, "ground_state": {"method": "r²SCAN", "program": "dft", "energy_above_hull_meV_per_atom": 0, "magnetic_order": "none"}, "notes_on_the_results": {"notes": ["ε∞ is 2.91 and ε₀ is 7.24, and 1/ε∞ − 1/ε₀, as a mean over directions, is 0.205. The longitudinal polar modes that screen most lie between 31 and 141 meV. One mean stands for them only roughly.", "Electrons, at Γ: the conductivity mass is 0.48, and α uses ⟨√m⟩² = 0.47. Summed over the polar modes, α is 1.98, and with a mean phonon of 75 meV the length √(ħ/2mω) is 10.3 Å. The polaron is bound by 154 meV, and its mass is 0.71.", "Holes, at a point near k = (0, 0.55, 0): the conductivity mass is 5.7, and α uses ⟨√m⟩² = 4.9. Summed over the polar modes, α is 6.34, and with a mean phonon of 76 meV the length √(ħ/2mω) is 3.2 Å. The polaron is bound by 545 meV, and its mass is 56. The polaron's binding and mass count as no value, since so strongly coupled a carrier may well trap itself and hop, which a large polaron's model doesn't describe.", "Each band within 0.12 eV of an edge is calculated out to 0.4 Å⁻¹ from it, and interpolated smoothly between the calculated directions. The conductivity mass is from the carriers' mean squared speed in those bands, by Boltzmann's weights. Their kT is set to two fifths of the phonons' energy, so that a parabolic band's current would be carried at that energy.", "For the coupling and the range of masses, a band is taken as a parabola in each direction, which understates α and the polaron's mass where it flattens further out. Where it doesn't reach the phonons' energy, the parabola is fitted where it comes nearest to that, and is rough. In the coupling, a split-off band counts by its Boltzmann factor at 300 K, or is left out if it's over 0.04 eV away and flat in some direction. A polaron's mass is the conductivity mass times the factor that Feynman's whole solution gives for the ellipsoid that best fits its band."]}, "run_times": {"this_property": ["r²SCAN DFPT Γ-point phonons, permittivity and Born charges with their ground state (20 atoms, 45 k-points, further k-points of its own for the field's response): 5.8 min on 4 vCPUs (AMD EPYC 7R43).", "r²SCAN single point with band energies, 2 runs (20 atoms, 45 k-points): 9 s (bands at 105 k-points) and 12 s (bands at 196 k-points) on 16 vCPUs (AMD EPYC).", "Together these used 29 vCPU-minutes."]}}